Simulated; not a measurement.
{"formula": "BaTiO3", "space_group": "P4mm", "property": "relaxed structure and ground state", "method": {"name": "BLYP", "program": "dft", "in_general": "The crystal is relaxed with density functional theory in a plane-wave PAW code, using BLYP, a GGA functional, with spin. DFT starts from a learned potential's guess (PET-MAD or PET-OMat) where that lies near the starting structure, and from the starting structure too where the guess goes far. A few collinear magnetic orders are tried wherever a moment survives, and the relaxation keeps the starting symmetry unless such an order lowers it. All this is at 0 K, for perfectly ordered crystals, without zero-point energy, spin–orbit coupling, a Hubbard U or long-range dispersion forces."}, "structure": {"cell": {"a": 3.97, "c": 4.567}, "sites": [["Ba", "1a", 0, 0, 0], ["Ti", "1b", 0.5, 0.5, 0.4973], ["O", "1b", 0.5, 0.5, 0.1062], ["O", "2c", 0.5, 0, 0.5695]], "relaxed_in": "BLYP", "starting_structure": "a measured one from the Crystallography Open Database", "before_relaxation": {"space_group": "P4mm", "cell": {"a": 3.99, "c": 4.023}, "sites": [["Ba", "1a", 0, 0, 0], ["Ti", "1b", 0.5, 0.5, 0.478], ["O", "1b", 0.5, 0.5, 0.021], ["O", "2c", 0.5, 0, 0.512]]}}, "values": {"volume_Å3_per_atom": 14.39, "density_g_per_cm3": 5.38, "formation_energy_eV_per_atom": -3.211, "band_gap_eV": 1.85, "least_direct_gap_eV": 2.55, "magnetic_order": "none"}, "measured": ["Measured at 298 K: a = 3.990 Å and c = 4.023 Å (Aimi et al., Journal of the Ceramic Society of Japan, 2020; COD 1559964). The relaxed volume is 12.4% larger. In the measured cell, the relaxed fractional coordinates put every atom within 0.18 Å of its measured place. One Ba atom's nearest neighbours in the measured crystal include O at 2.87 Å, and in the relaxed one those two lie 3.27 Å apart."], "notes_on_the_results": {"notes": ["Relaxed BaTiO₃: space group P4mm, 5 atoms in the primitive cell, 14.39 Å³ per atom, 5.38 g/cm³", "Neighbours: Ba has 12 O (4 at 2.79, 4 at 2.85 and 4 at 3.27 Å) [BaO₁₂ cuboctahedron]. Ti has 5 O (1 at 1.79 and 4 at 2.01 Å) [TiO₅ square pyramid]. O1 has 1 Ti at 1.79 Å and 4 Ba at 2.85 Å. O2 has 2 Ti at 2.01 Å (161° apart) and 4 Ba (2 at 2.79 and 2 at 3.27 Å). The shortest Ba–Ti distance is 3.61 Å, Ba–Ba 3.97 Å and Ti–Ti 3.97 Å.", "Formation energy: −3.211 eV per atom, from bcc Ba (space group Im-3m), hcp Ti (space group P6_3/mmc) and O₂ molecules.", "Magnetism: no moments survive from a start with parallel spins.", "Band gap (BLYP): 1.85 eV, indirect, from A to Γ. The least direct gap is 2.55 eV, at Γ."]}, "run_times": {"this_calculation": ["BLYP single point, 2 runs (5 atoms): 2 s (500 k-points) and 3 s (128 k-points, spin-polarised) on 4 vCPUs (AMD EPYC).", "BLYP relaxation, 2 runs (5 atoms, 128 k-points): 3 s (2 steps) and 27 s (17 steps) on 4 vCPUs.", "BLYP single point with band energies, 2 runs (5 atoms, 128 k-points): 2 s (bands at 34 k-points) and 3 s (bands at 98 k-points) on 4 vCPUs (AMD EPYC).", "Together these used 2.7 vCPU-minutes."]}}